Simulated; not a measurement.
{"formula": "CrVO5", "space_group": "Pnma", "property": "altermagnetism and spin splitting", "method": {"name": "r²SCAN+U (U = 1 eV on Cr and 1 eV on V)", "program": "dft", "known_error": "Its classing of a given order agreed with a second analysis for all 137 antiferromagnets in our tests, so it is as sure as the calculated order and structure."}, "notes": ["The remaining notes are on the crystal's structure and ground state.", "r²SCAN+U can choose the wrong magnetic order, or give one to a crystal that really has none.", "A U can give moments to a compound with one d electron that really has none, as it does the metal SrVO₃, and VO₂, whose ions really pair."], "values": {"is_altermagnet": false, "largest_spin_moment_within_a_sphere_μB": 0.65, "best_other_order_less_best_altermagnet_meV_per_magnetic_atom": -7.7}, "structure": {"cell": {"a": 7.355, "b": 6.558, "c": 7.669}, "sites": [["Cr", "4c", 0.122, 0.25, 0.1246], ["V", "4c", 0.3387, 0.25, 0.737], ["O", "4c", 0.1234, 0.25, 0.6921], ["O", "4c", 0.296, 0.25, 0.9932], ["O", "4c", 0.4399, 0.25, 0.4996], ["O", "8d", 0.1244, 0.0459, 0.25]], "relaxed_in": "r²SCAN+U (U = 1 eV on Cr and 1 eV on V)", "starting_structure": "a calculated one from the Alexandria database"}, "ground_state": {"method": "r²SCAN+U", "program": "dft", "energy_above_hull_meV_per_atom": 90, "magnetic_order": "antiferromagnetic"}, "notes_on_the_results": {"notes": ["In the calculated order, spins are parallel out to 3.68 Å, and opposed in half of the V–V pairs at 5.21 Å and in half at 5.44 Å. The real crystal's pattern can be another.", "It isn't an altermagnet, since a translation takes one spin's atoms to the other's, which makes the two spins' bands the same at every k-point. Of the orders that were searched, the best altermagnet lies 7.7 meV per V higher. That compares the best order of each sort on the structure and k-points of the search's rougher runs, and so leaves out what each gains by relaxing.", "The remaining notes are on the crystal's structure and ground state.", "Another structure of this formula, one built by analogy with a form of VMoO₅, in space group P4/n, lies 13 meV per atom below the crystal."]}}